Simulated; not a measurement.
{"material": "amorphous Al₈₅La₁₅ oxide", "nominal_atomic_percent": {"Al": 34.0, "La": 6.0, "O": 60.0}, "how_its_cells_were_made": "The learned potential PET-MAD-S 1.6 cooled 6 melts of about 100 atoms (starting temperature 3100 to 3700 K) at 68 to 81 K/ps, with its pressure corrected to DFT's, to 45% of their starting temperature, and then to 300 K in a few ps. VASP, in r²SCAN+rVV10 without spin, then relaxed each glass's atoms and volume at 0 K. Springs kept the hot anions from pairing. So fast a quench leaves more disorder than a real glass has, and the composition may really crystallise or unmix.", "cell": "Number 2 of 6. One cell's values scatter about the glass's.", "atoms_in_the_cell": {"Al": 34, "La": 6, "O": 60}, "structure": {"method": "A learned potential's quench, last relaxed in r²SCAN+rVV10 by our DFT code.", "cubic_cell_side_angstrom": 10.664, "positions_angstrom": {"Al": [[4.77, 7.43, 4.35], [4.38, 3.65, 10.4], [8.02, 6.44, 8.67], [5.82, 3.47, 7.31], [5.13, 6.58, 7.32], [1.03, 7.96, 4.87], [1.5, 10.17, 6.64], [9.16, 4.78, 2.41], [1.01, 5.95, 2.3], [7.56, 1.0, 6.75], [6.25, 9.3, 5.86], [8.57, 8.07, 0.76], [3.56, 7.44, 1.35], [0.96, 9.05, 2.16], [8.79, 3.01, 8.84], [5.75, 6.39, 10.6], [10.43, 1.77, 6.3], [6.72, 5.28, 4.89], [8.94, 3.05, 4.66], [9.82, 5.21, 10.2], [9.06, 8.95, 3.99], [6.82, 7.15, 2.71], [4.2, 3.66, 4.6], [6.57, 4.25, 2.01], [0.08, 0.85, 2.58], [9.05, 8.99, 6.73], [0.9, 7.59, 10.41], [2.5, 10.29, 9.29], [1.14, 3.81, 3.98], [2.15, 5.43, 8.89], [8.27, 2.38, 1.08], [4.88, 1.84, 2.11], [2.69, 5.61, 6.29], [3.28, 10.43, 1.33]], "La": [[2.65, 2.46, 7.86], [1.38, 2.84, 0.79], [10.06, 5.58, 6.38], [6.0, 9.41, 9.37], [9.78, 0.13, 9.61], [3.87, 0.41, 4.88]], "O": [[5.39, 4.81, 0.67], [8.76, 4.83, 8.55], [10.51, 5.15, 3.68], [8.02, 10.24, 7.74], [1.97, 4.48, 2.48], [1.41, 1.21, 6.13], [3.51, 6.1, 7.96], [2.97, 10.43, 7.6], [9.9, 1.96, 7.92], [4.58, 2.87, 6.16], [1.99, 9.37, 5.17], [3.89, 2.34, 0.76], [10.57, 3.32, 5.42], [7.98, 9.43, 10.45], [5.72, 8.28, 7.22], [6.51, 7.03, 4.54], [8.27, 8.24, 2.62], [6.5, 2.45, 1.84], [10.29, 3.51, 10.03], [1.61, 4.55, 7.44], [4.58, 0.16, 2.39], [2.74, 4.19, 9.96], [2.78, 8.87, 1.93], [2.6, 4.29, 5.03], [7.57, 5.52, 2.89], [4.8, 7.09, 2.62], [10.55, 9.85, 7.2], [8.82, 3.08, 2.95], [8.66, 7.39, 7.4], [6.88, 7.23, 0.93], [1.38, 6.69, 5.95], [1.51, 0.19, 1.64], [4.45, 7.53, 10.53], [6.28, 6.46, 8.93], [0.85, 2.22, 3.26], [1.63, 1.16, 9.53], [8.08, 1.89, 10.03], [3.9, 10.3, 10.34], [5.99, 0.37, 6.19], [9.69, 1.27, 1.26], [10.31, 5.51, 1.25], [9.96, 8.06, 5.22], [5.6, 4.4, 3.8], [7.93, 9.39, 5.29], [4.91, 3.27, 8.79], [10.37, 9.94, 3.28], [6.04, 5.14, 6.64], [4.0, 2.32, 3.55], [4.1, 6.5, 5.62], [2.01, 6.7, 0.89], [0.63, 6.18, 9.37], [1.42, 8.98, 9.54], [1.03, 7.54, 3.18], [8.82, 1.45, 5.48], [8.12, 4.2, 0.9], [10.45, 8.46, 0.88], [8.9, 6.8, 10.15], [8.18, 4.46, 5.32], [4.98, 9.11, 4.67], [7.33, 2.59, 7.51]]}}, "density": {"method": "The volume that VASP's r²SCAN+rVV10 gave after the learned potential's quench.", "known_error": "It was 4% from the measured density (root mean square) in 45 oxide glasses and dense films.", "g_per_cm3": 3.71}, "thermal_conductivity": {"method": "Calculated by the harmonic theory of Allen and Feldman, in r²SCAN+rVV10 without spin, by our plane-wave PAW DFT code. That relaxed the cell's atoms again at its volume, to 0.003 eV/Å, and found its force constants by perturbation theory, at 500 eV and Γ. They were interpolated to 4×4×4 wavevectors, with the long-ranged forces of the Born charges. A mode's diffusivity sums its couplings to the others by the heat flux, and we gave that sum's delta function a Gaussian's standard deviation of 1.4 meV, which is four spacings of the lower half of the modes. The modes have Bose–Einstein statistics, and the structure is frozen at every temperature. Anharmonicity, the long free paths of sound waves, any electrons' heat and a film's interfaces are left out.", "known_error": "It usually reads low, and it failed its check on films. For about 55 bulk oxide glasses at room temperature, it gave a median 0.8 of the measured value, and 0.65 to 1.1 for eight in ten. About a quarter of those were measured as diffusivities, which we multiplied by our own heat capacities. For 19 oxide and nitride films the median was 0.8 too, but that range was 0.5 to 1.6, and it predicted the changes between one laboratory's films no better than assuming none. In–Zn and In–Ga–Zn oxides read 0.45 to 0.75, and no oxide of Hf or Zr could be checked. Other temperatures are nearly unchecked, and the cold values can be much lower still, as Si₃N₄'s was at 100 K.", "at_300_k_w_per_m_k": 1.08, "along_x_y_and_z_at_300_k_w_per_m_k": [1.03, 1.06, 1.17], "by_temperature_w_per_m_k": {"100 K": 0.429, "150 K": 0.666, "200 K": 0.849, "250 K": 0.985, "300 K": 1.08, "400 K": 1.21, "500 K": 1.29, "600 K": 1.34}}, "dielectric_response": {"method": "Perturbation theory in r²SCAN+rVV10 by our DFT code, on a shifted 2×2×2 mesh, with the ions' part from the harmonic modes at Γ. One soft mode can dominate that part in a cell.", "known_error": "These weren't themselves checked against measurements. In 356 oxide cells both constants were a median 2% above those of a method in VASP, whose static constant erred by about 25% against measured oxides. That one was 1.6 to 1.8 times too high for five of nine films with much La or Zr, and only 0.4 to 0.6 of the four highest measured constants, those of Nb₂O₅, SrTa₂O₆, LaLuO₃ and a bismuth borate.", "electronic_dielectric_constant": 2.99, "static_dielectric_constant": 10.4, "mean_born_charges_e": {"Al": 2.7, "La": 3.9, "O": -1.92}}, "run_times": ["r²SCAN+rVV10 relaxation, perturbation theory with a field and Allen–Feldman sums in our DFT code (100 atoms): 450 s on 16 vCPUs (AMD EPYC)."]}